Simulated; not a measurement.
{"title": "Cl₂ breaking the Si–Si back bond of (*Si)₂SiCl₂, on Si(100)-(2×1), with one Cl on each dimer atom (after 1 Cl₂)", "sort": "cleavage of a back bond", "process": "chemical etching, by neutral molecules or atoms in a vacuum, with no ions, light or solvent", "equation": "(*Si)₂SiCl₂ + Cl₂(g) → (*Si)SiCl₃ + *SiCl", "notation": "A star marks an atom that is bound to the rest of the solid, a dot a dangling bond, and (g) one molecule or atom in the gas.", "surface": "Si(100)-(2×1), with one Cl on each dimer atom. The surface had already been through (*Si)₂(*SiCl)SiCl + Cl₂(g) → (*Si)₂SiCl₂ + *SiCl₂. Each earlier step gave the lowest such product that a search found, whatever its barrier.", "molecules": ["Cl₂, chlorine"], "series": [{"series": "A molecule breaks one of a surface atom's bonds (the proton's relay: none; the surface: Si(100)-(2×1), with one Cl on each dimer atom; the site: 1; the bond: to *Si (a back bond); the atom's end groups: Cl₂; the atom's bonds to the solid: 2; the earlier steps: 1 × Cl₂)", "what_changes": "the etchant", "here": "Cl₂"}, {"series": "A molecule breaks one of a surface atom's bonds (the etchant: Cl₂; the proton's relay: none; the surface: Si(100)-(2×1), with one Cl on each dimer atom; the site: 1; the bond: to *Si (a back bond); the atom's end groups: Cl₂; the atom's bonds to the solid: 2; the earlier steps: 1 × Cl₂)", "what_changes": "the reacting element", "here": "Si"}, {"series": "A molecule breaks one of a surface atom's bonds (the etchant: Cl₂; the proton's relay: none; the surface: Si(100)-(2×1), with one Cl on each dimer atom; the site: 1; the atom's end groups: Cl₂; the atom's bonds to the solid: 2; the earlier steps: 1 × Cl₂; the kind of bond: one to the solid)", "what_changes": "the atom's replaced neighbours, and where an atom has unlike bonds the one that breaks", "here": "none, bond to *Si (a back bond)"}, {"series": "A molecule breaks one of a surface atom's bonds (the etchant: Cl₂; the proton's relay: none; the atom's end groups: Cl₂; the atom's bonds to the solid: 2; the earlier steps: 1 × Cl₂; the kind of bond: one to the solid)", "what_changes": "the surface and its site, and where an atom has unlike bonds the one that breaks", "here": "Si(100)-(2×1), with one Cl on each dimer atom; site 1; (*Si)₂SiCl₂; bond to *Si (a back bond)"}, {"series": "A molecule breaks one of a surface atom's bonds (the etchant: Cl₂; the proton's relay: none; the surface: Si(100)-(2×1), with one Cl on each dimer atom; the site: 1; the atom's end groups at first: Cl; the kind of bond: one to the solid; the earlier steps' gas: Cl₂)", "what_changes": "the number of earlier steps on that atom, and where an atom has unlike bonds the one that breaks", "here": "1, (*Si)₂SiCl₂, bond to *Si (a back bond)"}, {"series": "A molecule breaks one of a surface atom's bonds (the etchant: X₂; the proton's relay: none; the surface: Si(100)-(2×1), with one X on each dimer atom; the site: 1; the bond: to *Si (a back bond); the atom's end groups: X₂; the atom's bonds to the solid: 2; the earlier steps: 1 × X₂)", "what_changes": "the halogen X", "here": "Cl"}], "method": {"slab": "The slab was cut from the bulk crystal, with 7 atomic layers and an H-capped back. The lowest 2 layers and their H are held. For this record DFT relaxed all but the 32 held atoms of the slab's 82 (Si₅₆H₁₆Cl₁₀), in a periodic cell of 10.87 by 10.87 Å at 90° (1.18 nm²) that is 27.5 Å high.", "dft": "Plane-wave PAW DFT, with a cutoff of 510 eV (around which the plane waves fade out), a 2×2 mesh of k-points shifted from Γ by 0.5 and 0.5 of a step, Gaussian smearing of 0.01 eV and a dipole correction. Each gas is one molecule in a box, at the same cutoff. Structures were converged on r²SCAN+rVV10's own forces, to 0.03 eV/Å unless a doubt says otherwise, by our optimiser, in which a learned potential only chooses the next point. Each energy is then a single point with a search for lower electronic states, magnetic ones included. The values in HSE06-D3(BJ), rev-vdW-DF2, RPBE and ωB97M-V are such single points on r²SCAN+rVV10's structures, and not those methods' own minima or saddles. RPBE has no dispersion term, so can put a state that dispersion binds, as it does a large adsorbed molecule, far too high.", "search": "Paths were searched with the potential PET-MAD (PET-MAD-S 1.6, learned from r²SCAN without spin), with D3(BJ) added. From 2 choices of reacting atoms it relaxed 104 poses with the bonds half made, tried to climb from 10 of them to saddles, and drove the bonds from 10 other starts, and found 3 paths, repeats included. One of the lowest paths was then tried in DFT. Each saddle has a negative curvature in DFT, and was followed down on both sides. A lower path, or another reaction altogether, may exist. Any barrier between the gas and the path's start wasn't searched for in DFT. Beside those counts, a second search from 35 new starts, with another learned potential, offered DFT no further path. Paths that begin after some other reaction were refused. That was so for 4 of the first search's tries, so another reaction may come first. The lowest product was also sought by a second search, from new starts.", "clusters": "A value “on a cluster” is the slab's in ωB97M-V, plus the named method's less ωB97M-V's on H12Cl4Si6, which is cut from each structure around the reacting atoms, with H on its 12 cut bonds. A gas is its own cluster. Those runs are the DFT code's, all-electron and scalar-relativistic, with the functionals in x2c-TZVPPall with added diffuse functions, and with no counterpoise correction. CCSD(T) is on restricted Hartree–Fock orbitals, with a frozen core and frozen natural orbitals, in x2c-TZVPPall, and MP2 adds the step to x2c-QZVPPall with diffuse functions, without extrapolating. Whatever the cluster leaves out, such as most of a molecule's binding by dispersion, stays the hybrid's. As a test of the cut, the change from r²SCAN+rVV10 to ωB97M-V in the barrier differs by 0.10 eV between cluster and slab, or 16% of that value.", "zero_point_terms": "They are harmonic, from the vibrations of 10 atoms at and around the reacting bonds, with all the others held.", "warnings": "The optimiser's points go through the program's interface for dynamics, which can warn of a trajectory's energy whenever the search jumps to an unrelated structure. A real change of electronic state at a given structure shows against its single point, and is then listed as a doubt."}, "known_errors": ["Where 17 saddles from the same search were set against experiments, mostly for small molecules on silicon and metals, r²SCAN+rVV10's energy from the gas was off by 0.38 eV on average (70% of their mean size), and too low in 16. Against seven measured activation energies of eliminations from silanes, halodisilanes and germanes in the gas, r²SCAN+rVV10 with zero-point terms was off by 0.18 eV on average (8%), and missed our mark on the changes between like reactions (0.28 eV off, or about 100% of their mean size). On those molecules ωB97M-V (7%) and CCSD(T) (5%) met our marks. The highest step of one atom's removal didn't predict the measured activation energies of eight whole etches of Si and SiO₂, and missed our mark. Three of those, all by halogens or their atoms, had a stage for which no path to a stable product was found, and the other five were off by 0.8 eV on average (about 80%).", "In a random 44 steps with a whole barrier, a harder search from another seed moved that by a mean 0.04 eV (3%), and lowered no highest saddle by over 0.05 eV, but in two it found only a barrier 0.3 or 0.5 eV (5 or 48%) higher. Of eight with a partial or stray path, it lowered one by 1.05 eV (75% of those barriers' mean). Of 11 with no barrier, it gave a saddle in one. ", "Energies are electronic ones, extrapolated to no smearing, with no zero-point, thermal or entropy terms and no spin–orbit coupling. They hold for this slab and coverage, and the slab's size wasn't varied for this case.", "A surface that earlier steps prepared may not be in its lowest form. "], "doubts": ["In this step both of the molecule's halves form new bonds. A step in which one atom is taken and the rest escapes as a radical wasn't searched, and may be easier.", "Some of these results are doubtful; see the notes after them."], "reacting_bonds": {"mechanism_searched": "The reacting Si atom gains Cl, and the Si atom from which it parts gains Cl.", "site_and_mechanism": "directly", "bonds_to_form": ["Si49–Cl83", "Si48–Cl84"], "bonds_to_break": ["Cl83–Cl84", "Si49–Si48"]}, "outcome": "One saddle was found on the path.", "values": [{"quantity": "barrier", "definition": "The energy of the saddle less that of the adsorbed complex. The path itself starts 0.05 eV above the latter, and no barrier between those two was calculated.", "eV": {"r²SCAN+rVV10": 0.63, "CCSD(T) on a cluster": 0.73, "HSE06-D3(BJ)": 0.69, "rev-vdW-DF2": 0.57, "RPBE": 1.16, "ωB97M-V": 0.72}, "agreement": "The slab's 4 methods with dispersion span 0.15 eV, or 24% of r²SCAN+rVV10's value.", "zero_point_term_to_add_eV": {"r²SCAN+rVV10": 0.0}}, {"quantity": "saddle's energy from the gas", "definition": "The energy of the saddle less that of the reactants apart. It's negative where the saddle lies below the gas's level.", "eV": {"r²SCAN+rVV10": 0.41, "CCSD(T) on a cluster": 0.52, "HSE06-D3(BJ)": 0.47, "rev-vdW-DF2": 0.38, "RPBE": 1.3, "ωB97M-V": 0.51}, "agreement": "The slab's 4 methods with dispersion agree on the sign, and span 0.13 eV, or 32% of r²SCAN+rVV10's value. RPBE, without dispersion, has the same sign as r²SCAN+rVV10.", "zero_point_term_to_add_eV": {"r²SCAN+rVV10": 0.01}}, {"quantity": "reverse barrier", "definition": "The energy of the saddle less that of the path's end.", "eV": {"r²SCAN+rVV10": 3.17, "CCSD(T) on a cluster": 3.27, "HSE06-D3(BJ)": 3.11, "rev-vdW-DF2": 2.86, "RPBE": 2.78, "ωB97M-V": 3.41}, "agreement": "The slab's 4 methods with dispersion span 0.55 eV, or 17% of r²SCAN+rVV10's value.", "zero_point_term_to_add_eV": {"r²SCAN+rVV10": -0.04}}, {"quantity": "largest rise", "definition": "Each method's own largest rise from one state to a later one, between the reactants and the products, among the states that it calculated. In r²SCAN+rVV10 it's from the adsorbed complex to the saddle.", "eV": {"r²SCAN+rVV10": 0.63, "CCSD(T) on a cluster": 0.73, "HSE06-D3(BJ)": 0.69, "rev-vdW-DF2": 0.57, "RPBE": 1.3, "ωB97M-V": 0.72}, "agreement": "The slab's 4 methods with dispersion span 0.15 eV, or 24% of r²SCAN+rVV10's value.", "zero_point_term_to_add_eV": {"r²SCAN+rVV10": 0.0}}, {"quantity": "adsorption energy", "definition": "The energy of the adsorbed complex less that of the reactants apart. It's negative where the gas binds, before it reacts. Only places near the reacting sites were searched.", "eV": {"r²SCAN+rVV10": -0.22, "CCSD(T) on a cluster": -0.21, "HSE06-D3(BJ)": -0.21, "rev-vdW-DF2": -0.2, "RPBE": 0.14, "ωB97M-V": -0.21}, "agreement": "The slab's 4 methods with dispersion agree on the sign, and span 0.02 eV, or 9% of r²SCAN+rVV10's value. RPBE, without dispersion, has the opposite sign to r²SCAN+rVV10.", "zero_point_term_to_add_eV": {"r²SCAN+rVV10": 0.01}}, {"quantity": "reaction energy", "definition": "The energy of the path's end less that of the reactants apart. It's negative where the step releases energy. The product is the minimum in which this path ends, and may not be the lowest.", "eV": {"r²SCAN+rVV10": -2.76, "CCSD(T) on a cluster": -2.76, "HSE06-D3(BJ)": -2.64, "rev-vdW-DF2": -2.48, "RPBE": -1.48, "ωB97M-V": -2.9}, "agreement": "The slab's 4 methods with dispersion agree on the sign, and span 0.42 eV, or 15% of r²SCAN+rVV10's value. RPBE, without dispersion, has the same sign as r²SCAN+rVV10.", "zero_point_term_to_add_eV": {"r²SCAN+rVV10": 0.05}}], "rate_constants": {"about": "log₁₀ of rates in s⁻¹ over one saddle at one site, by harmonic transition-state theory. Each takes its method's energies, and r²SCAN+rVV10's quantum vibrations of the atoms that the zero-point terms cover, with those under 50 cm⁻¹ raised to that. The spread is that of the methods with dispersion. It isn't the whole error, since tunnelling, other paths, anharmonic motion and the other atoms' entropy are left out. None is given where a barrier is too low for the theory, or from a molecule that the method binds by under 3kT. They haven't been checked against measurements, and aren't rates of growth or etching.", "tables": [{"of": "From the gas over the saddle. It's for a free site and an ideal gas at 1 Torr, and holds while adsorbed molecules mostly desorb again. None is given where they would mostly fill the site.", "rates": [{"celsius": 25, "log10_per_second": {"r²SCAN+rVV10": -5.4, "CCSD(T) on a cluster": -7.2, "HSE06-D3(BJ)": -6.5, "rev-vdW-DF2": -4.9, "RPBE": -20.4, "ωB97M-V": -7.1}, "spread_in_decades": 2.3}, {"celsius": 250, "log10_per_second": {"r²SCAN+rVV10": -2.1, "CCSD(T) on a cluster": -3.2, "HSE06-D3(BJ)": -2.8, "rev-vdW-DF2": -1.8, "RPBE": -10.7, "ωB97M-V": -3.1}, "spread_in_decades": 1.4}, {"celsius": 600, "log10_per_second": {"r²SCAN+rVV10": -0.2, "CCSD(T) on a cluster": -0.9, "HSE06-D3(BJ)": -0.6, "rev-vdW-DF2": -0.1, "RPBE": -5.4, "ωB97M-V": -0.8}, "spread_in_decades": 0.8}]}, {"of": "From the adsorbed complex over the saddle. The molecule can desorb instead, so this doesn't rank gases by how readily they react.", "rates": [{"celsius": 25, "log10_per_second": {"r²SCAN+rVV10": 1.1, "CCSD(T) on a cluster": -0.7, "HSE06-D3(BJ)": 0.1, "rev-vdW-DF2": 2.0, "RPBE": null, "ωB97M-V": -0.5}, "spread_in_decades": 2.7}, {"celsius": 250, "log10_per_second": {"r²SCAN+rVV10": 5.6, "CCSD(T) on a cluster": 4.6, "HSE06-D3(BJ)": 5.0, "rev-vdW-DF2": 6.1, "RPBE": null, "ωB97M-V": 4.7}, "spread_in_decades": 1.5}]}, {"of": "Backwards from the path's end over the saddle.", "rates": [{"celsius": 25, "log10_per_second": {"r²SCAN+rVV10": -39.9, "CCSD(T) on a cluster": -41.6, "HSE06-D3(BJ)": -38.9, "rev-vdW-DF2": -34.6, "RPBE": -33.2, "ωB97M-V": -43.9}, "spread_in_decades": 9.3}, {"celsius": 250, "log10_per_second": {"r²SCAN+rVV10": -17.0, "CCSD(T) on a cluster": -17.9, "HSE06-D3(BJ)": -16.4, "rev-vdW-DF2": -13.9, "RPBE": -13.1, "ωB97M-V": -19.3}, "spread_in_decades": 5.4}, {"celsius": 600, "log10_per_second": {"r²SCAN+rVV10": -4.8, "CCSD(T) on a cluster": -5.3, "HSE06-D3(BJ)": -4.4, "rev-vdW-DF2": -2.9, "RPBE": -2.5, "ωB97M-V": -6.1}, "spread_in_decades": 3.2}]}]}, "notes": ["A separate search over sites and conformers found no product of this equation alone that lies more than 0.05 eV below this path's."], "states": {"about": "All of these are r²SCAN+rVV10's, unless a key names another method. An atom's number is its place in the cell, and a bonded neighbour is any atom within about 1.3 times the sum of the covalent radii, which at a saddle can be a mere contact. Energies count from the surface before the step, with any arriving gas far away. An imaginary wavenumber is from DFT's curvature along a direction that the optimiser's model gave, so its size is a lower limit. Bader's charges are left out where their basins were doubtful, and on a slab with covalent bonds between like atoms, where their signs can mislead. Löwdin's are on another scale, and are too positive by the electrons that their orbitals miss, as their mean shows. A slab's gap and edges are those of the whole thin slab at its k-points, surface states and underside included, so they aren't the material's own. Those points omit Γ, so they can overstate even the slab's gap, and serve only to compare states. Where a molecule has no bound empty level, its LUMO is a state of its box. The dipole is the whole cell's, and is positive where its positive end is on top.", "in_order": [{"state": "the surface before the step", "is": "a minimum", "lengths_Å": {"Si49–Si48": 2.41}, "bonded_neighbours_Å": {"Si48": "Si36 2.34, Si56 2.37, Si49 2.41, Si33 2.43", "Si49": "Cl73 2.04, Cl81 2.11, Si41 2.33, Si48 2.41"}, "loewdin_charges_e": {"Si48": 0.0, "Si49": 0.63, "mean of all atoms": 0.04}, "gap_eV": {"r²SCAN+rVV10": 1.61, "HSE06-D3(BJ)": 2.06}, "band_edges_from_the_vacuum_eV": {"r²SCAN+rVV10": {"highest_filled": -6.17, "lowest_empty": -4.56}, "HSE06-D3(BJ)": {"highest_filled": -6.51, "lowest_empty": -4.45}}, "dipole_e_Å": -0.63}, {"state": "the arriving gas", "is": "a molecule of Cl₂", "lengths_Å": {"Cl83–Cl84": 1.99}, "bonded_neighbours_Å": {"Cl83": "Cl84 1.99", "Cl84": "Cl83 1.99"}, "loewdin_charges_e": {"Cl83": 0.05, "Cl84": 0.05, "mean of all atoms": 0.05}, "homo_lumo_gap_eV": {"r²SCAN+rVV10": 3.47, "HSE06-D3(BJ)": 4.75}}, {"state": "the adsorbed complex", "is": "a minimum off the path, the lowest that was found with the gas whole, which may lie at another site", "energy_eV": -0.22, "lengths_Å": {"Cl83–Cl84": 2.0, "Cl84–Cl73": 3.17, "Cl84–Cl78": 3.57}, "bonded_neighbours_Å": {"Cl73": "Si49 2.05", "Cl78": "Si54 2.06", "Cl83": "Cl84 2.00", "Cl84": "Cl83 2.00"}, "loewdin_charges_e": {"Cl73": -0.17, "Cl78": -0.18, "Cl83": 0.03, "Cl84": 0.04, "mean of all atoms": 0.04}, "gap_eV": {"r²SCAN+rVV10": 1.61, "HSE06-D3(BJ)": 2.06}, "dipole_e_Å": -0.67}, {"state": "the path's start", "is": "a minimum", "energy_eV": -0.17, "lengths_Å": {"Si49–Cl83": 6.99, "Si48–Cl84": 5.86, "Cl83–Cl84": 1.99, "Si49–Si48": 2.41}}, {"state": "the saddle", "is": "a saddle", "energy_eV": 0.41, "lengths_Å": {"Si49–Cl83": 4.51, "Si48–Cl84": 3.01, "Cl83–Cl84": 2.05, "Si49–Si48": 2.56}, "angles_deg": {"Cl84–Cl83–Si49": 25, "Si48–Si49–Cl83": 87, "Cl83–Cl84–Si48": 171, "Si49–Si48–Cl84": 59}, "imaginary_wavenumber_per_cm": 55, "bonded_neighbours_Å": {"Si48": "Si56 2.42, Si33 2.43, Si36 2.44, Si49 2.56", "Si49": "Cl73 2.06, Cl81 2.09, Si41 2.31, Si48 2.56", "Cl83": "Cl84 2.05", "Cl84": "Cl83 2.05"}, "loewdin_charges_e": {"Si48": 0.0, "Si49": 0.62, "Cl83": -0.01, "Cl84": 0.06, "mean of all atoms": 0.04}, "gap_eV": {"r²SCAN+rVV10": 1.21, "HSE06-D3(BJ)": 1.8}, "dipole_e_Å": -0.62}, {"state": "the path's end", "is": "a minimum", "energy_eV": -2.76, "lengths_Å": {"Si49–Cl83": 2.07, "Si48–Cl84": 2.11, "Cl83–Cl84": 3.09, "Si49–Si48": 4.53}, "bonded_neighbours_Å": {"Si48": "Cl84 2.11, Si33 2.32, Si56 2.33, Si36 2.37", "Si49": "Cl73 2.06, Cl81 2.06, Cl83 2.07, Si41 2.48", "Cl83": "Si49 2.07", "Cl84": "Si48 2.11"}, "loewdin_charges_e": {"Si48": 0.3, "Si49": 0.86, "Cl83": -0.2, "Cl84": -0.18, "mean of all atoms": 0.05}, "gap_eV": {"r²SCAN+rVV10": 1.65, "HSE06-D3(BJ)": 2.11}, "dipole_e_Å": -0.72}]}, "structures": {"about": "Positions in Å of the reacting groups and the atoms that hold them, with the vacuum along +z. The minima and saddles are r²SCAN+rVV10's. The slab is periodic in its plane, so two bonded atoms may be printed a cell apart.", "the path's start": "Si33 0.06 5.39 12.54; Si36 2.81 2.68 12.30; Si41 4.11 6.95 13.65; Si48 1.58 3.98 13.81; Si49 2.94 5.52 15.07; Si56 0.58 2.18 14.97; Cl73 1.41 6.13 16.28; Cl81 4.50 5.47 16.49; Cl83 -1.58 5.38 20.40; Cl84 0.05 5.46 19.26", "the saddle": "Si33 0.04 5.40 12.56; Si36 2.77 2.78 12.44; Si41 4.23 6.87 13.54; Si48 1.49 4.11 14.03; Si49 3.02 5.80 15.19; Si56 0.52 2.11 15.00; Cl73 2.33 7.60 15.90; Cl81 4.47 5.51 16.66; Cl83 0.42 5.27 18.83; Cl84 0.99 4.94 16.89", "the path's end": "Si33 -0.12 5.40 12.22; Si36 2.79 2.81 12.30; Si41 4.25 6.81 14.16; Si48 1.16 3.99 13.55; Si49 3.64 6.35 16.52; Si56 0.45 2.20 14.86; Cl73 3.24 8.35 16.79; Cl81 5.39 5.77 17.44; Cl83 2.27 5.55 17.85; Cl84 1.34 5.58 14.91"}, "notes_on_the_results": {"doubts": ["The layer is crowded, with a Cl of the reacting atom 2.93 Å from another atom's, and the energies include that strain or its relief."]}, "run_times": ["search for the lowest product with the learned potential PET-MAD and D3(BJ), 2 runs (82 to 84 atoms): 149 to 233 s each on 16 vCPUs (AMD EPYC).", "r²SCAN+rVV10 relaxation, with the learned potential PET-MAD choosing the steps, 9 runs (80 to 84 atoms): 18 to 110 s each on 16 vCPUs (AMD EPYC).", "r²SCAN+rVV10 single point, with a search for lower electronic states, 12 runs (80 to 84 atoms): 46 to 116 s each on 16 vCPUs (AMD EPYC, Intel Xeon).", "r²SCAN+rVV10 relaxation of a molecule in the DFT code, with the learned potential PET-MAD choosing the steps (2 atoms): 10 s on 8 vCPUs (AMD EPYC).", "r²SCAN+rVV10 single point of a molecule in the DFT code, with a search for lower electronic states (2 atoms): 13 s on 8 vCPUs (AMD EPYC).", "relaxations with the learned potential PET-MAD and D3(BJ) (82 atoms): 205 s on 8 vCPUs (AMD EPYC).", "search for the step's paths with the learned potential PET-MAD and D3(BJ) (84 atoms): 2,276 s on 16 vCPUs (AMD EPYC).", "starts for a second search with the learned potential PET-MAD and D3(BJ) (84 atoms): 274 s on 8 vCPUs (AMD EPYC).", "searches for saddles and their ends with a learned potential, and not DFT (84 atoms): 206 s on one shared H100.", "r²SCAN+rVV10 search for saddles and their ends in the DFT code, with the learned potential PET-MAD choosing the steps (84 atoms): 281 s on 16 vCPUs (AMD EPYC).", "first guesses at the step's saddles with the learned potential PET-MAD and D3(BJ) (84 atoms): 274 s on 16 vCPUs (AMD EPYC).", "relaxations with a learned potential, and not DFT (84 atoms): 52 s on one shared H100.", "checks of the proposed structures with the learned potential PET-MAD and D3(BJ) (84 atoms): 20 s on 8 vCPUs (AMD EPYC).", "rev-vdW-DF2 single point of a molecule in the DFT code, with a search for lower electronic states (2 atoms): 9 s on 8 vCPUs (AMD EPYC).", "RPBE single point of a molecule in the DFT code, with a search for lower electronic states (2 atoms): 5 s on 8 vCPUs (AMD EPYC).", "HSE06-D3(BJ) single point of a molecule in the DFT code, with a search for lower electronic states (2 atoms): 9 s on 8 vCPUs (AMD EPYC).", "ωB97M-V single point of a molecule in the DFT code, with a search for lower electronic states (2 atoms): 19 s on 8 vCPUs (AMD EPYC).", "rev-vdW-DF2 single point, with a search for lower electronic states (82 atoms): 37 s on 16 vCPUs (AMD EPYC).", "RPBE single point, with a search for lower electronic states (82 atoms): 27 s on 16 vCPUs (AMD EPYC).", "HSE06-D3(BJ) single point, with a search for lower electronic states (82 atoms): 20 s on one H200.", "ωB97M-V single point, with a search for lower electronic states (82 atoms): 34 s on one H200.", "rev-vdW-DF2 single points on 3 structures in the DFT code, with a search for lower electronic states (84 atoms): 127 s on 16 vCPUs (AMD EPYC).", "RPBE single points on 3 structures in the DFT code, with a search for lower electronic states (84 atoms): 88 s on 16 vCPUs (AMD EPYC).", "HSE06-D3(BJ) single points on 3 structures in the DFT code, with a search for lower electronic states (84 atoms): 52 s on one H200.", "ωB97M-V single points on 3 structures in the DFT code, with a search for lower electronic states (84 atoms): 147 s on one H200.", "r²SCAN+rVV10 force constants by finite differences in the DFT code, 4 runs (82 to 84 atoms): 256 to 395 s each on 16 vCPUs (AMD EPYC).", "r²SCAN+rVV10 force constants by finite differences in the DFT code (2 atoms): 23 s on 8 vCPUs (AMD EPYC).", "single points of a molecule or a capped cluster in HSE06-D3(BJ), ωB97M-V, r²SCAN+rVV10, in a triple-zeta basis, in the DFT code, 5 runs (2 to 22 atoms): 3 to 33 s each on 8 vCPUs (AMD EPYC).", "CCSD(T) of a molecule or a capped cluster in a triple-zeta basis, with MP2 in a quadruple-zeta one, in the DFT code (20 atoms): 109 s on 16 vCPUs (AMD EPYC).", "CCSD(T) of a molecule or a capped cluster in a triple-zeta basis, with MP2 in a quadruple-zeta one, in the DFT code (2 atoms): 4 s on 8 vCPUs (AMD EPYC).", "CCSD(T) of a molecule or a capped cluster in a triple-zeta basis, with MP2 in a quadruple-zeta one, in the DFT code, 3 runs (22 atoms): 49 to 57 s each on 32 vCPUs (AMD EPYC)."]}